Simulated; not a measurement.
{"formula": "NiZn", "space_group": "C2/m", "property": "Bader charges", "method": {"name": "r²SCAN, with Bader's analysis of the density", "program": "our DFT code", "known_error": "In our tests on over 100 crystals, our DFT code's and VASP's mean charges of an element differed by 0.01 e in the median, and by about 0.3 e at most, in perchlorates, where our DFT code's match a calculation with all the electrons."}, "notes": ["A Bader charge is not an oxidation state: in a salt it's usually smaller, and in an alloy it also counts how the atoms share the space.", "Our own script averages the atoms' charges, and gives any maximum of the density on a bond between two like atoms of a non-metal or metalloid to those atoms.", "Electrons between the atoms, as in an electride, count as an atom's unless the density has a maximum there."], "caution": "The crystal's structure or ground state is in some doubt; see the notes after the results.", "structure": {"cell": {"a": 9.041, "b": 2.621, "c": 4.241, "beta": 111.72}, "sites": [["Ni", "4i", 0.1285, 0, 0.3119], ["Zn", "4i", 0.3807, 0, 0.1936]], "relaxed_in": "r²SCAN", "starting_structure": "a calculated one from the Alexandria database"}, "values": {"mean_charges_e": {"Ni": -0.22, "Zn": 0.22}, "mean_basin_volumes_Å3": {"Ni": 12.0, "Zn": 11.3}}, "ground_state": {"method": "r²SCAN", "program": "our DFT code", "energy_above_hull_meV_per_atom": 68, "magnetic_order": "none"}, "notes_on_the_results": {"notes": ["The remaining notes are on the crystal's structure and ground state.", "The crystal lies 68 meV per atom above another structure of this formula, a measured one (COD 1538139) in space group P4/mmm."]}, "run_times": {"this_property": ["Our DFT code, r²SCAN single point with Bader charges (4 atoms, 4,800 k-points): 32 s on 16 vCPUs (Intel Xeon)."]}}